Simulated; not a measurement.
{"formula": "Mg3Pd2Zn7", "space_group": "R-3m", "property": "plasma frequency and Fermi velocity", "method": {"name": "r²SCAN", "program": "The DFT code and BoltzTraP2 26.3.1", "known_error": "In our tests on 28 metals, its plasma frequencies missed the measured ones by 13% in the median and were mostly too high, most of all in the magnets Fe and FeSn, at 1.7 and 2.6 times the measured."}, "notes": ["BoltzTraP2 interpolated the bands from 2128 irreducible k-points. The sums over the Fermi surface are at 300 K, without spin–orbit coupling. The plasma frequency is Drude's, unscreened. All electrons are taken to have one mean free path λ, which isn't calculated. Correlations that make electrons heavier are left out."], "values": {"plasma_frequency_eV": 5.64, "rms_fermi_velocity_1e5_m_per_s": 7.7, "resistivity_times_mean_free_path_1e-16_ohm_m2": 13.1, "lowest_plasma_frequency_eV": 5.4, "highest_plasma_frequency_eV": 6.09, "resistivity_times_mean_free_path_along_best_axis_1e-16_ohm_m2": 12.4, "resistivity_times_mean_free_path_along_worst_axis_1e-16_ohm_m2": 13.4}, "structure": {"cell": {"a": 5.103, "c": 25.586}, "sites": [["Mg", "3a", 0, 0, 0], ["Mg", "6c", 0, 0, 0.1461], ["Pd", "6c", 0, 0, 0.3335], ["Zn", "3b", 0, 0, 0.5], ["Zn", "18h", 0.1654, 0.8346, 0.25]], "relaxed_in": "r²SCAN", "starting_structure": "a calculated one from the Alexandria database"}, "ground_state": {"method": "r²SCAN", "program": "dft", "energy_above_hull_meV_per_atom": 81, "magnetic_order": "none"}, "notes_on_the_results": {"notes": ["The plasma frequency is 5.40 eV in the ab plane and 6.09 along c, with a root mean square of 5.64. On their own k-mesh, these sums have 0.33 states per eV and atom at the Fermi level.", "The resistivity times λ is 13.4 × 10⁻¹⁶ Ω m² in the ab plane and 12.4 along c, with a harmonic mean of 13.1."]}, "run_times": {"this_property": ["r²SCAN single point with band energies (12 atoms, 256 k-points, bands at 50 k-points): 22 s on 4 vCPUs (AMD EPYC).", "r²SCAN single point with band energies, 9 runs (12 atoms, 256 k-points): from 10 s (bands at 132 k-points) to 24 s (bands at 320 k-points) on 16 vCPUs (AMD EPYC), summing to 2.8 min.", "BoltzTraP2, band interpolation and Boltzmann transport, 5 runs (12 atoms, 5 bands): from 8 s (50 irreducible k-points) to 34 s (2,128 irreducible k-points) on 4 vCPUs (Intel Xeon), summing to 85 s.", "Together these used 52 vCPU-minutes."]}}